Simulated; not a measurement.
{"formula": "Ac3ScP2N6", "space_group": "P-3m1", "property": "electric field gradients and quadrupole couplings", "method": {"name": "r²SCAN", "program": "dft", "known_error": "In our tests on 74 crystals, 83 quadrupole couplings of various elements lay typically 10% from the measured ones, and within 25% four times in five, though small ones can be far off."}, "notes": ["The gradients are for atoms at rest. Vzz is the tensor's principal value of largest size. A coupling is the size of eQVzz/h, for the isotope's tabulated quadrupole moment Q (Stone, IAEA, INDC(NDS)-0833, 2021). A site's number counts its element's sites in the structure's order.", "We haven't compared a gradient at Ac1 and Ac2 with measurement, so the known error doesn't cover it.", "The values leave out spin–orbit coupling.", "The remaining notes are on the crystal's structure and ground state.", "The gap in r²SCAN is typically 20 to 30% too narrow, by our tests."], "structure": {"cell": {"a": 5.697, "c": 6.718}, "sites": [["Sc", "1a", 0, 0, 0], ["Ac", "1b", 0, 0, 0.5], ["Ac", "2d", "1/3", "2/3", 0.1568], ["P", "2d", "1/3", "2/3", 0.699], ["N", "6i", 0.1776, 0.8224, 0.8015]], "relaxed_in": "r²SCAN", "starting_structure": "a calculated one from the Alexandria database"}, "values": {"sites": {"Sc": {"Vzz_1e21_V_per_m2": -0.45, "asymmetry": 0.0, "Vzz_axis": "along c", "isotope": "45Sc", "quadrupole_coupling_size_MHz": 2.39, "highest_NQR_line_MHz": 0.512}, "Ac1": {"Vzz_1e21_V_per_m2": -78.4, "asymmetry": 0.0}, "Ac2": {"Vzz_1e21_V_per_m2": 21.5, "asymmetry": 0.0}, "P": {"Vzz_1e21_V_per_m2": -7.96, "asymmetry": 0.0}, "N": {"Vzz_1e21_V_per_m2": 2.41, "asymmetry": 0.42, "isotope": "14N", "quadrupole_coupling_size_MHz": 1.19, "highest_NQR_line_MHz": 1.02}}}, "ground_state": {"method": "r²SCAN", "program": "dft", "energy_above_hull_meV_per_atom": 0, "magnetic_order": "none"}, "run_times": {"this_property": ["r²SCAN single point with electric field gradients (12 atoms, 288 k-points): 16 s on 4 vCPUs (Intel Xeon)."]}}